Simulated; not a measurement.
{"formula": "Ba3Sb2O", "space_group": "Pbam", "property": "point defect", "of": {"defect": "O vacancy"}, "method": {"name": "DD-RSH-CAM supercell at one k-point, with the atoms held where r²SCAN+rVV10 left them after a search in PBEsol, and corrected for its size", "program": "VASP 6.6.1, with our DFT code for the band gap and the permittivities, and pydefect 0.10.1 for the correction", "known_error": "Seven anion vacancies' levels were 0.2 eV from measured ones on average."}, "notes": ["Charges from +2 to −2 were calculated, in a supercell of 48 atoms whose images lie 10.2 Å apart. There, at one mean-value k-point, away from Γ, VASP relaxed eight defect structures with PBEsol, and then, with r²SCAN+rVV10, the best at each charge that the defect held. A relaxation stops, often at its first step in the second functional, once it is predicted to gain under 4 meV more in the first or 8 meV in the second, and that gain is counted. One that runs out of steps may have up to 50 meV left. The size correction (after Kumagai and Oba) uses a static permittivity of 15.3 to 17.3 by axis.", "In our tests on nine oxides of Zn, Cd or main-group metals, DD-RSH-CAM's gap was always wider than the measured one, by 0.7 eV on average. So this gap may be too wide, and levels may lie nearer one edge or both than is given.", "The remaining notes are on the crystal's structure and ground state.", "Without spin–orbit coupling, a narrow gap in r²SCAN+rVV10 of a compound of Sb, Te, Hg or Tl can be too wide as well as too narrow."], "caution": "Some of these results are doubtful; see the notes after them.", "values": {"host_band_gap_eV": 1.11, "stable_charges": null, "transition_levels": [{"charges": "+2/+1", "above_valence_band_eV": null, "below_conduction_band_eV": null}, {"charges": "+1/0", "above_valence_band_eV": null, "below_conduction_band_eV": null}]}, "structure": {"cell": {"a": 12.45, "b": 12.689, "c": 5.087}, "sites": [["Ba", "4g", 0.0289, 0.1734, 0], ["Ba", "4g", 0.1812, 0.5157, 0], ["Ba", "4h", 0.2445, 0.7391, 0.5], ["Sb", "4h", 0.0121, 0.3879, 0.5], ["Sb", "4h", 0.1121, 0.9785, 0.5], ["O", "4g", 0.2299, 0.1942, 0]], "relaxed_in": "r²SCAN+rVV10", "starting_structure": "a measured one from the Crystallography Open Database"}, "ground_state": {"method": "r²SCAN+rVV10", "program": "our DFT code", "energy_above_hull_meV_per_atom": 0, "magnetic_order": "none"}, "notes_on_the_results": {"notes": ["VASP then ran DD-RSH-CAM on one of the defect's structures and on the perfect cell, with the atoms held. Those are the states that were stable in r²SCAN or might become so, and the hybrid hasn't tested any other charge. The valence-band top is the perfect cell's highest level, moved by r²SCAN's step from its k-point to the true top, and the gap of 1.1 eV is DD-RSH-CAM's by our DFT code. These values leave out spin–orbit coupling, which narrows the ground state's gap by 0.05 eV. DD-RSH-CAM's share of exact exchange falls from 100% at short range to 13% at long range, which is the inverse of the crystal's electronic permittivity, and is half way between at 0.4 Å.", "As the Fermi level rises through the gap, the defect's charge seems to go from +2 to +1, then 0. (+2/+1) isn't settled: at a charge of +1, its electron might trap itself in so polar a crystal, and no distortion that would trap it was calculated. (+1/0) isn't settled: at a charge of +1, its electron might trap itself in so polar a crystal, and no distortion that would trap it was calculated. It isn't known whether the defect can turn negative.", "Counting from the valence-band top, the study from r²SCAN+rVV10's energies, in HSE06's gap of 1.0 eV, has (+2/+1) not settled; (+1/0) not settled. Not all of that study's levels are settled.", "At a charge of +2, its 4 nearest Ba (at first 2.52 to 2.63 Å away) move by 0.1 to 0.8 Å outwards."]}, "run_times": {"this_property": ["Our DFT code, r²SCAN DFPT permittivity and Born charges with their ground state (24 atoms, 72 k-points, further k-points of its own for the field's response): 3.9 min on 16 vCPUs (AMD EPYC).", "Our DFT code, RPA@r²SCAN dielectric matrix at one q-point with its ground state (24 atoms, 2 k-points, 3,352 empty bands, 100 eV screening cutoff): 5.2 min on 16 vCPUs (AMD EPYC).", "Our DFT code, DD-RSH-CAM single point (24 atoms, 8 k-points): 2.2 min on 32 vCPUs (AMD EPYC).", "Our DFT code, DD-RSH-CAM's screened stand-in single point with band energies (24 atoms, 8 k-points, bands at 4 k-points): 3.6 min on 32 vCPUs (AMD EPYC).", "Our DFT code, r²SCAN single point (24 atoms, 12 k-points): 23 s on 4 vCPUs (AMD EPYC).", "Our DFT code, r²SCAN single point (24 atoms, 72 k-points): 17 s on 16 vCPUs (AMD EPYC).", "Our DFT code, r²SCAN single point with band energies, 4 runs (24 atoms, 32 k-points): from 22 s (bands at 34 k-points) to 46 s (bands at 67 k-points) on 16 vCPUs (AMD EPYC), summing to 1.9 min.", "Our DFT code, HSE06 single point with band energies (24 atoms, 8 k-points, bands at 4 k-points): 3.8 min on 32 vCPUs (AMD EPYC).", "Our DFT code, r²SCAN single point with band energies (24 atoms, 32 k-points, bands at 4 k-points): 16 s on 16 vCPUs (AMD EPYC).", "Our DFT code, r²SCAN DFPT Γ-point phonons, permittivity and Born charges with their ground state (24 atoms, 72 k-points, further k-points of its own for the field's response): 7.5 min on 16 vCPUs (AMD EPYC).", "pydefect, finite-size charge corrections, 8 runs: 2 to 4 s each on 4 vCPUs (AMD EPYC), summing to 18 s.", "Its runs, timed or not, include those on the perfect crystal, and the semilocal search for the defect's structures."]}}